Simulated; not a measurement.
{"series": "recombinative desorption, as the face changes (reaction: CH₃* + H* → CH₄(g); crystal: Ge; cover of the other sites: none)", "what_changes": "the face", "about": "These values are gathered from the members' own records, and the series may have further members that aren't given here. A pair of members is compared in the methods that have both. The methods disagree on it if two put it in opposite orders, each by more than any stated margin, and it's otherwise too close to tell if one is within that margin. Signs are counted likewise. A percentage is null where the mean size is within the margin. Agreement between methods doesn't show that they're right.", "quantities": [{"quantity": "the reaction energy, in eV", "methods_and_checks": ["Plane-wave PAW DFT on slabs in the DFT code, with no zero-point terms. A learned potential proposed the structures, r²SCAN+rVV10 converged them, and any other method is a single point on those. This sort of step missed our check against measurements. Against 6 measured barriers to the desorption of H₂ from Si, Ge and diamond, and of HCl and HBr from Ge, with zero-point terms added and the lowest of our mechanisms for each, r²SCAN+rVV10 was off by 0.33 eV on average (15% of their mean size), and too high in 4. On the same structures the error was 0.34 eV (15%) in HSE06-D3(BJ), 0.43 eV (19%) in rev-vdW-DF2, 0.49 eV (21%) in RPBE. Of 8 differences over 0.3 eV between those cases, r²SCAN+rVV10 had the right sign in 8, and was off by 0.63 eV (39%) on average. Most of the references rest on desorption peaks with an assumed prefactor, and are uncertain by about 15%. The largest misses, on diamond, are each for one mechanism. RPBE has no dispersion term, so can put a state that dispersion binds, as it does a large adsorbed molecule, far too high. The methods' agreement is therefore also counted without it."], "members": [{"member": "(001)-2×1, at the two atoms of one dimer (Ge–CH₃ and Ge–H)", "note": "Its own record lists a doubt.", "r²SCAN+rVV10": 0.89, "HSE06-D3(BJ)": 0.85, "rev-vdW-DF2": 0.51, "RPBE": 0.2}, {"member": "(111)-2×2 with adatoms, at an adatom and the nearest rest atom (Ge–CH₃ and Ge–H)", "r²SCAN+rVV10": 0.27, "HSE06-D3(BJ)": 0.35, "rev-vdW-DF2": -0.08, "RPBE": -0.25}], "agreement": {"margin": 0.03, "all methods but RPBE": {"on_each_member's_sign": {"agree": 1, "disagree": 1}, "on_each_pair's_order": {"agree": 1, "disagree": 0}}, "all methods": {"on_each_member's_sign": {"agree": 1, "disagree": 1}, "on_each_pair's_order": {"agree": 1, "disagree": 0}}, "HSE06-D3(BJ) against r²SCAN+rVV10": {"on_each_member's_sign": {"agree": 2, "disagree": 0}, "on_each_pair's_order": {"agree": 1, "disagree": 0}, "mean_difference": 0.02, "mean_absolute_difference_as_percent_of_the_mean_size": 10.3, "mean_absolute_difference_in_changes_between_members_as_percent_of_their_mean_size": 19.4}, "rev-vdW-DF2 against r²SCAN+rVV10": {"on_each_member's_sign": {"agree": 1, "disagree": 1}, "on_each_pair's_order": {"agree": 1, "disagree": 0}, "mean_difference": -0.365, "mean_absolute_difference_as_percent_of_the_mean_size": 62.9, "mean_absolute_difference_in_changes_between_members_as_percent_of_their_mean_size": 4.8}, "RPBE against r²SCAN+rVV10": {"on_each_member's_sign": {"agree": 1, "disagree": 1}, "on_each_pair's_order": {"agree": 1, "disagree": 0}, "mean_difference": -0.605, "mean_absolute_difference_as_percent_of_the_mean_size": 104.3, "mean_absolute_difference_in_changes_between_members_as_percent_of_their_mean_size": 27.4}}}]}